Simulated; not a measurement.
{"formula": "Mg3NiIn", "space_group": "Pmma", "property": "electric field gradients and quadrupole couplings", "method": {"name": "r²SCAN", "program": "our DFT code", "known_error": "In our tests on 74 crystals, 83 quadrupole couplings of various elements lay typically 10% from the measured ones, and within 25% four times in five, though small ones can be far off."}, "notes": ["The gradients are for atoms at rest. Vzz is the tensor's principal value of largest size. A coupling is the size of eQVzz/h, for the isotope's tabulated quadrupole moment Q (Stone, IAEA, INDC(NDS)-0833, 2021). A site's number counts its element's sites in the structure's order.", "Spin–orbit coupling is left out, which can move the gradients at and beside In. In our tests it moved some heavy elements' by next to nothing, and Bi's in Bi₂Se₃ by over half.", "The gradient at Ni is less sure than the known error says. In our repeats of gradients over 0.3 × 10²¹ V/m² that passed our other checks, our DFT code's and VASP's sizes differed by over a quarter at 17 of 48 sites of Ni and 12 of 44 of Ir, against 4% of all others."], "caution": "Some of these results are doubtful; see the notes after them.", "values": {"sites": {"Mg1": {"Vzz_1e21_V_per_m2": 1.69, "asymmetry": 0.97, "isotope": "25Mg", "quadrupole_coupling_size_MHz": 8.13, "highest_NQR_line_MHz": 2.16}, "Mg2": {"Vzz_1e21_V_per_m2": 1.3, "asymmetry": 0.43, "isotope": "25Mg", "quadrupole_coupling_size_MHz": 6.27, "highest_NQR_line_MHz": 1.82}, "Ni": {"Vzz_1e21_V_per_m2": 1.35, "asymmetry": 0.75, "isotope": "61Ni", "quadrupole_coupling_size_MHz": 5.27, "highest_NQR_line_MHz": 2.87}, "In": {"Vzz_1e21_V_per_m2": 1.21, "asymmetry": 0.94, "Vzz_axis": "along b (towards a neighbouring In)", "isotope": "115In", "quadrupole_coupling_size_MHz": 22.6, "highest_NQR_line_MHz": 3.49}}}, "structure": {"cell": {"a": 8.682, "b": 2.988, "c": 7.404}, "sites": [["Mg", "2e", 0.25, 0, 0.0498], ["Mg", "4i", 0.0488, 0, 0.7147], ["Ni", "2b", 0, 0.5, 0], ["In", "2f", 0.25, 0.5, 0.4234]], "relaxed_in": "r²SCAN", "starting_structure": "a calculated one from the Alexandria database"}, "ground_state": {"method": "r²SCAN", "program": "our DFT code", "energy_above_hull_meV_per_atom": 70, "magnetic_order": "none"}, "notes_on_the_results": {"notes": ["At In, a coarser mesh of k-points changes the gradient by 6%.", "By Löwdin's projections, In's p orbital along the axis of Vzz holds 0.86 electrons, and the two across it 1.19 each on average. These counts move charge from anions to cations, so they compare only between sites with like neighbours, and to about 0.03 electron. In our tests such counts followed large changes of a gradient, but not always those of about 10%.", "At Mg1, Mg2 and Ni, a coarser mesh of k-points may change the gradient by up to a quarter, or by 0.04 × 10²¹ V/m² where it is small.", "Where the asymmetry is near 1, Vzz's sign and axis say little."]}, "run_times": {"this_property": ["Our DFT code, r²SCAN single point with electric field gradients, 2 runs (10 atoms): 11 s (900 k-points) and 20 s (2,016 k-points) on 16 vCPUs (AMD EPYC).", "Our DFT code, r²SCAN single point (10 atoms, 480 k-points): 29 s on 4 vCPUs (AMD EPYC).", "Together these used 10 vCPU-minutes."]}}